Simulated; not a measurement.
{"formula": "Zr9Mo4O3", "space_group": "P6_3/mmc", "property": "plasma frequency and Fermi velocity", "method": {"name": "r²SCAN", "program": "The DFT code and BoltzTraP2 26.3.1", "known_error": "In our tests on 28 metals, its plasma frequencies missed the measured ones by 13% in the median and were mostly too high, most of all in the magnets Fe and FeSn, at 1.7 and 2.6 times the measured."}, "notes": ["BoltzTraP2 interpolated the bands from 576 irreducible k-points. The sums over the Fermi surface are at 300 K, without spin–orbit coupling. The plasma frequency is Drude's, unscreened. All electrons are taken to have one mean free path λ, which isn't calculated. Correlations that make electrons heavier are left out."], "values": {"plasma_frequency_eV": 1.88, "rms_fermi_velocity_1e5_m_per_s": 1.94, "resistivity_times_mean_free_path_1e-16_ohm_m2": 29.0, "lowest_plasma_frequency_eV": 1.53, "highest_plasma_frequency_eV": 2.42, "resistivity_times_mean_free_path_along_best_axis_1e-16_ohm_m2": 18.5, "resistivity_times_mean_free_path_along_worst_axis_1e-16_ohm_m2": 40.5}, "structure": {"cell": {"a": 8.655, "c": 8.491}, "sites": [["Zr", "6h", 0.4539, 0.9078, 0.25], ["Zr", "12k", 0.2052, 0.4104, 0.5621], ["Mo", "2a", 0, 0, 0], ["Mo", "6h", 0.1077, 0.2154, 0.25], ["O", "6g", 0.5, 0, 0]], "relaxed_in": "r²SCAN", "starting_structure": "a calculated one from the Materials Cloud three-dimensional crystals database, as copied in the data set Massive Atomic Diversity"}, "ground_state": {"method": "r²SCAN", "program": "dft", "energy_above_hull_meV_per_atom": 0, "magnetic_order": "none"}, "notes_on_the_results": {"notes": ["The plasma frequency is 1.53 eV in the ab plane and 2.42 along c, with a root mean square of 1.88.", "The resistivity times λ is 40.5 × 10⁻¹⁶ Ω m² in the ab plane and 18.5 along c, with a harmonic mean of 29.0."]}, "run_times": {"this_property": ["r²SCAN single point with band energies, 9 runs (32 atoms, 5×5×5 k-mesh): from 24 s (bands at 28 k-points) to 3.2 min (bands at 320 k-points) on 16 vCPUs (AMD EPYC), summing to 17 min.", "BoltzTraP2, band interpolation and Boltzmann transport, 5 runs (32 atoms, 16 bands): from 3 s (28 irreducible k-points) to 8 s (576 irreducible k-points) on 4 vCPUs, summing to 22 s.", "Together these used 4.5 vCPU-hours."]}}